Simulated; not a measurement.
{"series": "Ru in place of Si at the interfaces of WSi2 (C11b)", "what_changes": "the other material or the faces that meet", "about": "These values are gathered from the members' own records, and the series may have further members that aren't given here. A pair of members is compared in the methods that have both. The methods disagree on it if two put it in opposite orders, each by more than any stated margin, and it's otherwise too close to tell if one is within that margin. Signs are counted likewise. A percentage is null where the mean size is within the margin. Agreement between methods doesn't show that they're right.", "quantities": [{"quantity": "segregation energy, in eV: the guest's lowest form at the interface less its lowest in the bulk, so negative where it's bound", "methods_and_checks": ["r²SCAN relaxations, from a learned potential's search, with the other methods as single points on those structures, scaled to their own lattices. They're at 0 K, with one guest in a small periodic cell. A guest is kept to its named sort of site, in the bulk too, though it may prefer another. In our tests on 6 cases at interfaces, twice the area moved the lowest segregation energy by 0.04 eV on average (8% of the mean size, and at most 0.11 eV), and the change in the work of separation by 0.07 eV on average (8% of the mean size, and at most 0.18 eV). Harder searches on other potentials found a form over 0.05 eV lower, in the bulk or at the interface, in none of 20 random cases, and on the faces in 4 of 20. None of those tests had a compound wire or SiO2. The perfect crystal's energy, from which a segregation energy counts, is corrected to a cell of 432 sites, by a method's own change there, or else by that of r²SCAN (or RPBE, for RPBE+D4). In MoSi2 and WSi2 a defect's energy can converge slowly with the cell's size. So a weak binding's sign may differ at a lower coverage. Too few measurements could be compared to pass or fail our segregation energies at interfaces. Against the only one, a loosely measured enthalpy at Al's interface with Al₂O₃, r²SCAN bound the guest too weakly, by 57% of the measured size."], "members": [{"member": "coincidence interface of tetragonal WSi2(110) with Si-terminated 3C-SiC(111)", "r²SCAN": -3.28, "PBEsol": -2.94, "RPBE": -2.77}, {"member": "coincidence interface of tetragonal WSi2(110) with Ti-terminated TiN(111)", "r²SCAN": -2.55, "PBEsol": -2.38, "RPBE": -2.23}], "agreement": {"margin": 0.05, "all methods": {"on_each_member's_sign": {"agree": 2, "disagree": 0}, "on_each_pair's_order": {"agree": 1, "disagree": 0}}, "PBEsol against r²SCAN": {"on_each_member's_sign": {"agree": 2, "disagree": 0}, "on_each_pair's_order": {"agree": 1, "disagree": 0}, "mean_difference": 0.255, "mean_absolute_difference_as_percent_of_the_mean_size": 8.7, "mean_absolute_difference_in_changes_between_members_as_percent_of_their_mean_size": 23.3}, "RPBE against r²SCAN": {"on_each_member's_sign": {"agree": 2, "disagree": 0}, "on_each_pair's_order": {"agree": 1, "disagree": 0}, "mean_difference": 0.415, "mean_absolute_difference_as_percent_of_the_mean_size": 14.2, "mean_absolute_difference_in_changes_between_members_as_percent_of_their_mean_size": 26.0}}}, {"quantity": "change in the ideal work of separation, in eV for each guest, when the interface is parted into two free faces, with the guest on the face of the wire", "methods_and_checks": ["r²SCAN relaxations, from a learned potential's search, with the other methods as single points on those structures, scaled to their own lattices. They're at 0 K, with one guest in a small periodic cell. A guest is kept to its named sort of site, in the bulk too, though it may prefer another. In our tests on 6 cases at interfaces, twice the area moved the lowest segregation energy by 0.04 eV on average (8% of the mean size, and at most 0.11 eV), and the change in the work of separation by 0.07 eV on average (8% of the mean size, and at most 0.18 eV). Harder searches on other potentials found a form over 0.05 eV lower, in the bulk or at the interface, in none of 20 random cases, and on the faces in 4 of 20. None of those tests had a compound wire or SiO2. This sort missed its lab check, of the sign of a guest's effect on adhesion. With the guest in the lowest form that counted on either face, r²SCAN (in some cases r²SCAN+rVV10) had the right sign in 12 of 13 cases where it lowers a measured adhesion, and in 6 of 11 where it raises one (3 of 11 before we found values on oxides' faces unsound, and stopped counting them). With the guest kept on the wire's face those were 9 of 13 and 9 of 11. Most of the measurements are loose, and a bare face can be far more reactive than a real one."], "members": [{"member": "coincidence interface of tetragonal WSi2(110) with Si-terminated 3C-SiC(111)", "note": "In r²SCAN, PBEsol and RPBE, on the faces, the cell without the guest is magnetic, and the guest can change its moments. ", "r²SCAN": -0.24, "PBEsol": -0.33, "RPBE": -0.43}, {"member": "coincidence interface of tetragonal WSi2(110) with Ti-terminated TiN(111)", "note": "In r²SCAN, PBEsol and RPBE, on the faces, the cell without the guest is magnetic, and the guest can change its moments. The clean WSi2 parts more easily within itself, so this isn't where the joint would break, and its own atoms may also gain by staying on the other face.", "r²SCAN": -1.0, "PBEsol": -0.92, "RPBE": -1.0}], "agreement": {"margin": 0.05, "all methods": {"on_each_member's_sign": {"agree": 2, "disagree": 0}, "on_each_pair's_order": {"agree": 1, "disagree": 0}}, "PBEsol against r²SCAN": {"on_each_member's_sign": {"agree": 2, "disagree": 0}, "on_each_pair's_order": {"agree": 1, "disagree": 0}, "mean_difference": -0.005, "mean_absolute_difference_as_percent_of_the_mean_size": 13.7, "mean_absolute_difference_in_changes_between_members_as_percent_of_their_mean_size": 22.4}, "RPBE against r²SCAN": {"on_each_member's_sign": {"agree": 2, "disagree": 0}, "on_each_pair's_order": {"agree": 1, "disagree": 0}, "mean_difference": -0.095, "mean_absolute_difference_as_percent_of_the_mean_size": 15.3, "mean_absolute_difference_in_changes_between_members_as_percent_of_their_mean_size": 25.0}}}, {"quantity": "change in the ideal work of separation, in eV for each guest, when the interface is parted into two free faces, with the guest on the face of the other material", "methods_and_checks": ["r²SCAN relaxations, from a learned potential's search, with the other methods as single points on those structures, scaled to their own lattices. They're at 0 K, with one guest in a small periodic cell. A guest is kept to its named sort of site, in the bulk too, though it may prefer another. In our tests on 6 cases at interfaces, twice the area moved the lowest segregation energy by 0.04 eV on average (8% of the mean size, and at most 0.11 eV), and the change in the work of separation by 0.07 eV on average (8% of the mean size, and at most 0.18 eV). Harder searches on other potentials found a form over 0.05 eV lower, in the bulk or at the interface, in none of 20 random cases, and on the faces in 4 of 20. None of those tests had a compound wire or SiO2. This sort missed its lab check, of the sign of a guest's effect on adhesion. With the guest in the lowest form that counted on either face, r²SCAN (in some cases r²SCAN+rVV10) had the right sign in 12 of 13 cases where it lowers a measured adhesion, and in 6 of 11 where it raises one (3 of 11 before we found values on oxides' faces unsound, and stopped counting them). With the guest kept on the wire's face those were 9 of 13 and 9 of 11. Most of the measurements are loose, and a bare face can be far more reactive than a real one."], "members": [{"member": "coincidence interface of tetragonal WSi2(110) with Si-terminated 3C-SiC(111)", "note": "In r²SCAN, PBEsol and RPBE, on the faces, the cell without the guest is magnetic, and the guest can change its moments. ", "r²SCAN": 1.38, "PBEsol": 1.51}, {"member": "coincidence interface of tetragonal WSi2(110) with Ti-terminated TiN(111)", "note": "In r²SCAN, PBEsol and RPBE, on the faces, the cell without the guest is magnetic, and the guest can change its moments. The clean WSi2 parts more easily within itself, so this isn't where the joint would break, and its own atoms may also gain by staying on the other face.", "r²SCAN": 0.85, "PBEsol": 1.25, "RPBE": 0.63}]}]}